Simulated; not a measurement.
{"formula": "BaTcO4Br", "space_group": "C2/m", "property": "electric field gradients and quadrupole couplings", "method": {"name": "r²SCAN+rVV10", "program": "dft", "known_error": "In our tests on 74 crystals, 83 quadrupole couplings of various elements lay typically 10% from the measured ones, and within 25% four times in five, though small ones can be far off."}, "notes": ["The gradients are for atoms at rest. Vzz is the tensor's principal value of largest size. A coupling is the size of eQVzz/h, for the isotope's tabulated quadrupole moment Q (Stone, IAEA, INDC(NDS)-0833, 2021). A site's number counts its element's sites in the structure's order.", "The remaining notes are on the crystal's structure and ground state.", "The gap in r²SCAN+rVV10 is typically 20 to 30% too narrow, by our tests."], "structure": {"cell": {"a": 11.041, "b": 8.033, "c": 7.466, "beta": 102.29}, "sites": [["Ba", "4i", 0.2203, 0, 0.1466], ["Tc", "4i", 0.3706, 0, 0.7485], ["O", "4i", 0.2984, 0, 0.5227], ["O", "4i", 0.4733, 0, 0.236], ["O", "8j", 0.1682, 0.3285, 0.1372], ["Br", "4i", 0.0439, 0, 0.7524]], "relaxed_in": "r²SCAN+rVV10", "starting_structure": "a calculated one from the Alexandria database"}, "values": {"sites": {"Ba": {"Vzz_1e21_V_per_m2": -4.78, "asymmetry": 0.4, "isotope": "137Ba", "quadrupole_coupling_size_MHz": 27.3, "highest_NQR_line_MHz": 14.0}, "Tc": {"Vzz_1e21_V_per_m2": -3.55, "asymmetry": 0.31, "isotope": "99Tc", "quadrupole_coupling_size_MHz": 11.1, "highest_NQR_line_MHz": 1.83}, "O1": {"Vzz_1e21_V_per_m2": 3.45, "asymmetry": 0.5, "isotope": "17O", "quadrupole_coupling_size_MHz": 2.14, "highest_NQR_line_MHz": 0.614}, "O2": {"Vzz_1e21_V_per_m2": 3.5, "asymmetry": 0.39, "isotope": "17O", "quadrupole_coupling_size_MHz": 2.17, "highest_NQR_line_MHz": 0.632}, "O3": {"Vzz_1e21_V_per_m2": 3.95, "asymmetry": 0.47, "isotope": "17O", "quadrupole_coupling_size_MHz": 2.44, "highest_NQR_line_MHz": 0.705}, "Br": {"Vzz_1e21_V_per_m2": -4.12, "asymmetry": 0.49, "Vzz_axis": "along c", "isotope": "79Br", "quadrupole_coupling_size_MHz": 30.8, "highest_NQR_line_MHz": 16.0}}}, "ground_state": {"method": "r²SCAN+rVV10", "program": "dft", "energy_above_hull_meV_per_atom": 55, "magnetic_order": "none"}, "notes_on_the_results": {"notes": ["By Löwdin's projections, Br's p orbital along the axis of Vzz holds 1.85 electrons, and the two across it 1.84 each on average. These counts move charge from anions to cations, so they compare only between sites with like neighbours, and to about 0.03 electron. In our tests an imbalance of under 0.2 electron followed the gradient poorly."]}, "run_times": {"this_property": ["r²SCAN+rVV10 single point with electric field gradients (14 atoms, 144 k-points): 19 s on 16 vCPUs (Intel Xeon).", "r²SCAN+rVV10 single point (14 atoms, 144 k-points): 30 s on 16 vCPUs (Intel Xeon).", "Together these used 13 vCPU-minutes."]}}